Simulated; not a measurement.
{"formula": "BeO", "space_group": "P6_3mc", "property": "a dopant's or impurity's charge states, levels and formation energy", "of": {"defect": "interstitial Cr"}, "series": ["Guests between the atoms in BeO (P6_3mc)", "Cr between the atoms in different crystals"], "results": {"r²SCAN": {"method": {"name": "r²SCAN supercell at one k-point, searched from several starting structures in PBEsol, with more supplied afterwards, corrected for its size, and set against HSE06's band edges, with the energies of the states that are stable or nearly so from a larger supercell of 224 atoms", "program": "VASP 6.6.1 for the supercells and the alignment of the band edges, and our DFT code for the host's permittivities, gap in HSE06 and competing phases, with our own scripts for the search, the relaxations and the size correction", "known_error": "As it's run here, against 10 measured levels of interstitials (all in Si or Ge), this method was 0.08 eV off on average, or 7% of the gap (18% at worst), where guessing mid-gap is 27% off. Any that it didn't find in the gap (2) count as at its edge. That passed our mark. The tests of the method as it's run here weren't blind: the calculation, and our rules for which values count, were refined after results on those cases had been seen, though nothing was fitted to them. Formation energies were checked only for 8 interstitial 3d metals in Si, and were 0.43 eV (16%) from measured ones on average, and mostly too low.", "formation_energies": "They are VASP's, all lowered by 0.05 eV, which is our DFT code's difference from it on single points at a charge of +2, each with its own elements. That is because VASP's PAW files here are lighter. At a charge of −4 the shifted energy still lies about 0.17 eV above our DFT code's."}, "values": {"host_band_gap_in_HSE06_eV": 9.56, "stable_charges": [4, 3, 2, 1, 0, -1, -2, -3, -4], "further_charges_may_be_stable": true, "transition_levels": [{"charges": "+4/+3", "above_valence_band_eV": 1.16, "below_conduction_band_eV": 8.4}, {"charges": "+3/+2", "above_valence_band_eV": 4.05, "below_conduction_band_eV": 5.51}, {"charges": "+2/+1", "above_valence_band_eV": 4.88, "below_conduction_band_eV": 4.69}, {"charges": "+1/0", "above_valence_band_eV": 6.07, "below_conduction_band_eV": 3.49}, {"charges": "0/-1", "above_valence_band_eV": 8.1, "below_conduction_band_eV": 1.47}, {"charges": "-1/-2", "above_valence_band_eV": 8.17, "below_conduction_band_eV": 1.39}, {"charges": "-2/-3", "above_valence_band_eV": 9.12, "below_conduction_band_eV": 0.44}, {"charges": "-3/-4", "above_valence_band_eV": 9.25, "below_conduction_band_eV": 0.32}], "formation_energy_with_fermi_level_at_valence_band_top_eV": {"+4": -5.24, "+3": -4.08, "+2": -0.03, "+1": 4.85, "0": 10.92, "-1": 19.02, "-2": 27.19, "-3": 36.31, "-4": 45.56}, "formation_energy_with_fermi_level_in_mid_gap_eV": 9.54, "growth_for_these_energies": {"favours_the_defect": "most", "chemical_potentials_from_elements_at_0_K_eV": {"Cr": 0.0}, "in_equilibrium_with": ["elemental Cr"]}, "unpaired_electrons": {"+4": 2, "+3": 3, "+2": 2, "+1": 5, "0": 4, "-1": 3, "-2": 2, "-3": 3, "-4": 2}, "capture_of_a_carrier": {"charge_before": 3, "captures": "electron", "zero_phonon_line_eV": 5.51, "relaxation_energy_eV": 1.3, "mean_phonon_energy_meV": 101, "huang_rhys_factor": 12.8, "classical_barrier_to_nonradiative_capture_eV": 3.42, "emission_peak_if_radiative_eV": 4.21, "emission_width_at_300_K_eV": 0.87}}, "bader_charges": {"method": "Bader's partition of r²SCAN's density in our DFT code, on VASP's structures and spins, in units of e. They are usually much smaller than formal charges.", "doubt": "For this defect, or for many in silicon, our DFT code warned of the partition, or left some electrons in basins without a nucleus. So all these charges may be far off.", "by_the_cell's_charge": {"+4": {"guest": 2.06, "nearest_neighbours": [{"element": "O", "count": 5, "mean_charge": -1.48, "in_the_perfect_crystal": -1.76}]}, "+3": {"guest": 1.77, "nearest_neighbours": [{"element": "O", "count": 6, "mean_charge": -1.62, "in_the_perfect_crystal": -1.76}]}, "+2": {"guest": 1.25, "nearest_neighbours": [{"element": "Be", "count": 4, "mean_charge": 1.75, "in_the_perfect_crystal": 1.76}, {"element": "O", "count": 6, "mean_charge": -1.67, "in_the_perfect_crystal": -1.76}]}, "+1": {"guest": 0.91, "nearest_neighbours": [{"element": "Be", "count": 1, "mean_charge": 1.61, "in_the_perfect_crystal": 1.76}, {"element": "O", "count": 4, "mean_charge": -1.71, "in_the_perfect_crystal": -1.76}]}, "0": {"guest": 0.71, "nearest_neighbours": [{"element": "Be", "count": 1, "mean_charge": 1.05, "in_the_perfect_crystal": 1.76}, {"element": "O", "count": 4, "mean_charge": -1.72, "in_the_perfect_crystal": -1.76}]}, "−1": {"guest": -0.43, "nearest_neighbours": [{"element": "Be", "count": 1, "mean_charge": 1.48, "in_the_perfect_crystal": 1.76}, {"element": "O", "count": 4, "mean_charge": -1.72, "in_the_perfect_crystal": -1.76}]}, "−2": {"guest": -1.35, "nearest_neighbours": [{"element": "Be", "count": 2, "mean_charge": 1.62, "in_the_perfect_crystal": 1.76}, {"element": "O", "count": 4, "mean_charge": -1.72, "in_the_perfect_crystal": -1.76}]}, "−3": {"guest": -0.34, "nearest_neighbours": [{"element": "Be", "count": 1, "mean_charge": -0.03, "in_the_perfect_crystal": 1.76}, {"element": "O", "count": 3, "mean_charge": -1.73, "in_the_perfect_crystal": -1.76}]}, "−4": {"guest": -1.55, "nearest_neighbours": [{"element": "Be", "count": 6, "mean_charge": 1.49, "in_the_perfect_crystal": 1.76}, {"element": "O", "count": 4, "mean_charge": -1.77, "in_the_perfect_crystal": -1.76}]}}}, "second_code": {"method": "Our DFT code repeated the stable states in r²SCAN as single points on VASP's structures and spins, with its own PAW files and its own energies of the elements. It then searched each for a lower electronic state, with the spin free and the atoms held. The structures, the band edges, any change in a larger supercell and any hydrogen-like estimate are taken from the first calculation, so those aren't checked.", "levels_above_valence_band": {"(+4/+3)": {"VASP_eV": 1.16, "dft_eV": 1.18, "difference_as_percent_of_the_gap": 0.2}, "(+3/+2)": {"VASP_eV": 4.05, "dft_eV": 4.06, "difference_as_percent_of_the_gap": 0.1}, "(+2/+1)": {"VASP_eV": 4.88, "dft_eV": 4.89, "difference_as_percent_of_the_gap": 0.1}, "(+1/0)": {"VASP_eV": 6.07, "dft_eV": 6.03, "difference_as_percent_of_the_gap": -0.4}, "(0/−1)": {"VASP_eV": 8.1, "dft_eV": 8.08, "difference_as_percent_of_the_gap": -0.2}, "(−1/−2)": {"VASP_eV": 8.17, "dft_eV": 8.13, "difference_as_percent_of_the_gap": -0.4}, "(−2/−3)": {"VASP_eV": 9.12, "dft_eV": 9.08, "difference_as_percent_of_the_gap": -0.4}, "(−3/−4)": {"VASP_eV": 9.25, "dft_eV": 9.19, "difference_as_percent_of_the_gap": -0.6}}, "formation_energy_from_the_elements_in_mid_gap": {"VASP_eV": 9.59, "dft_eV": 9.54, "difference_as_percent": -0.6}, "search_by_charge": {"+4": "It found no state more than 0.05 eV lower.", "+3": "It found no state more than 0.05 eV lower.", "+2": "It found no state more than 0.05 eV lower.", "+1": "It found no state more than 0.05 eV lower.", "0": "It found no state more than 0.05 eV lower.", "−1": "It found no state more than 0.05 eV lower.", "−2": "It found no state more than 0.05 eV lower.", "−3": "It found no state more than 0.05 eV lower.", "−4": "It found no state more than 0.05 eV lower."}}}, "HSE06": {"method": {"name": "HSE06 supercell at one k-point, with the atoms relaxed from where r²SCAN left them after a search in PBEsol, and also from where the other hybrid did, and from the structures that were supplied afterwards, and corrected for its size, with r²SCAN's changes of energy in a larger supercell of 224 atoms", "program": "Our DFT code, after the semilocal runs in VASP 6.6.1, with our own scripts for the search, the relaxations and the size correction", "known_error": "As it's run here, against 9 measured levels of interstitials (all in Si or Ge), this method was 0.13 eV off on average, or 12% of the gap (28% at worst), where guessing mid-gap is 26% off. Any that it didn't find in the gap (2) count as at its edge. That missed our pass mark, since it lacked over a fifth of the levels. It gave no value for 1 more. The tests of the method as it's run here weren't blind: the calculation, and our rules for which values count, were refined after results on those cases had been seen, though nothing was fitted to them."}, "values": {"host_band_gap_eV": 9.56, "stable_charges": [4, 3, 2, 1, 0, -2, -3, -4], "further_charges_may_be_stable": true, "transition_levels": [{"charges": "+4/+3", "above_valence_band_eV": 0.75, "below_conduction_band_eV": 8.81}, {"charges": "+3/+2", "above_valence_band_eV": 3.77, "below_conduction_band_eV": 5.8}, {"charges": "+2/+1", "above_valence_band_eV": 4.73, "below_conduction_band_eV": 4.84}, {"charges": "+1/0", "above_valence_band_eV": 5.95, "below_conduction_band_eV": 3.61}, {"charges": "0/-2", "above_valence_band_eV": 8.15, "below_conduction_band_eV": 1.41}, {"charges": "-2/-3", "above_valence_band_eV": 8.88, "below_conduction_band_eV": 0.69}, {"charges": "-3/-4", "above_valence_band_eV": 9.23, "below_conduction_band_eV": 0.34}], "capture_of_a_carrier": {"charge_before": 3, "captures": "electron", "zero_phonon_line_eV": 5.8, "relaxation_energy_eV": 1.23, "mean_phonon_energy_meV": 102, "huang_rhys_factor": null, "classical_barrier_to_nonradiative_capture_eV": 4.24, "emission_peak_if_radiative_eV": 4.57, "emission_width_at_300_K_eV": 0.85}}}, "DD-RSH-CAM": {"method": {"name": "DD-RSH-CAM supercell at one k-point, with the atoms relaxed from where r²SCAN left them after a search in PBEsol, and also from where the other hybrid did, and from the structures that were supplied afterwards, and corrected for its size, with r²SCAN's changes of energy in a larger supercell of 224 atoms", "program": "Our DFT code, after the semilocal runs in VASP 6.6.1, with our own scripts for the search, the relaxations and the size correction", "known_error": "As it's run here, against 9 measured levels of interstitials (all in Si or Ge), this method was 0.23 eV off on average, or 20% of the gap (54% at worst), and mostly too high, where guessing mid-gap is 26% off. Any that it didn't find in the gap (2) count as at its edge. That missed our pass mark, since it lacked over a fifth of the levels. It gave no value for 1 more. The tests of the method as it's run here weren't blind: the calculation, and our rules for which values count, were refined after results on those cases had been seen, though nothing was fitted to them."}, "values": {"host_band_gap_eV": 11.66, "stable_charges": [4, 3, 2, 1, 0, -1, -3, -4], "further_charges_may_be_stable": true, "transition_levels": [{"charges": "+4/+3", "above_valence_band_eV": 1.26, "below_conduction_band_eV": 10.41}, {"charges": "+3/+2", "above_valence_band_eV": 5.14, "below_conduction_band_eV": 6.52}, {"charges": "+2/+1", "above_valence_band_eV": 6.37, "below_conduction_band_eV": 5.29}, {"charges": "+1/0", "above_valence_band_eV": 7.59, "below_conduction_band_eV": 4.08}, {"charges": "0/-1", "above_valence_band_eV": 9.63, "below_conduction_band_eV": 2.03}, {"charges": "-1/-3", "above_valence_band_eV": 10.18, "below_conduction_band_eV": 1.48}, {"charges": "-3/-4", "above_valence_band_eV": 10.45, "below_conduction_band_eV": 1.21}], "capture_of_a_carrier": {"charge_before": 1, "captures": "hole", "zero_phonon_line_eV": 6.37, "relaxation_energy_eV": 1.69, "mean_phonon_energy_meV": null, "huang_rhys_factor": null, "classical_barrier_to_nonradiative_capture_eV": null, "emission_peak_if_radiative_eV": 4.68, "emission_width_at_300_K_eV": null}}}}, "agreement": "The functionals r²SCAN, HSE06 and DD-RSH-CAM agree that this defect can turn positive (a donor level) or negative (an acceptor level), but not on its charges: in r²SCAN it is stable at a charge of +4, +3, +2, +1, 0, −1, −2, −3 and −4; in HSE06 at +4, +3, +2, +1, 0, −2, −3 and −4; in DD-RSH-CAM at +4, +3, +2, +1, 0, −1, −3 and −4. A level counts here however deep it is, and needn't dope the crystal. Further charges may be stable in each. Of the levels that can be compared, (−3/−4) differs most: r²SCAN, HSE06 and DD-RSH-CAM put it 97%, 97% and 90% of the way up their gaps, and differ by 7% of the gap. These results aren't independent: they share the structures that were supplied, the hybrids otherwise start from r²SCAN's structures and spins, or from each other's, and try no other charge, and r²SCAN takes HSE06's band edges. At a charge of +2 their spins differ, with a net moment of 2 μB in r²SCAN, 2 μB in HSE06 and 4 μB in DD-RSH-CAM. At a charge of −1 their spins differ, with a net moment of 3 μB in r²SCAN, 5 μB in HSE06 and 3 μB in DD-RSH-CAM. At a charge of −4 their spins differ, with a net moment of 2 μB in r²SCAN, 2 μB in HSE06 and 4 μB in DD-RSH-CAM.", "formation_energy_from_the_elements_in_mid_gap": {"about": "The guest comes from its element at 0 K, and any atom that it replaces returns to its own, so no compound limits their chemical potentials. The Fermi level is in the middle of HSE06's gap, and each method has its own lowest charge there. The elements have r²SCAN's structures and magnetic orders in each method, but for weak moments and moves worth under 0.05 eV, and any change that r²SCAN found in a larger supercell is added in each, unless the notes on HSE06 say otherwise. Unless it's noted otherwise, the r²SCAN and rev-vdW-DF2 values are VASP's, shifted by our DFT code's difference from it on single points in r²SCAN. The HSE06 value comes from the same code and supercells as its levels, with no dispersion forces. The rev-vdW-DF2 value comes from single points in VASP on r²SCAN's structures and spins, at each charge within 0.5 eV of the lowest in r²SCAN. HSE06's and rev-vdW-DF2's formation energies haven't been checked against measurements. The charge in mid-gap is +2 in r²SCAN, +1 in HSE06, +2 in rev-vdW-DF2. HSE06's value rests on elemental Cr, and a hybrid is poorly suited to a magnetic metal.", "r²SCAN": {"program": "VASP, shifted towards our DFT code", "charge": 2, "energy_eV": 9.54}, "HSE06": {"program": "our DFT code", "charge": 1, "energy_eV": 9.09, "by_charge_with_fermi_level_at_valence_band_top_eV": {"+4": -4.94, "+3": -4.19, "+2": -0.42, "+1": 4.3, "0": 10.26, "−2": 26.56, "−3": 35.43, "−4": 44.66}}, "rev-vdW-DF2": {"program": "VASP, shifted towards our DFT code", "charge": 2, "energy_eV": 10.11}, "agreement": {"on_the_sign": "they agree", "spread_eV": 1.02, "spread_as_percent_of_the_mean_size": 11}}, "explaining_quantities": {"about": "These are for the first supercell, and the charges that came out stable, except those whose energy is only an estimate. Each functional relaxes from the last one's structure, and stops once it's predicted to gain under 8 meV more (16 in r²SCAN, after its first step), so distances may be a few hundredths of an Å off its own minimum, or still the last one's. One k-point can split bonds that should be equal, by as much as 6% for a soft centre in a narrow gap, and so a splitting of that size doesn't show a real distortion. A guest's move off its site may be false too. Orbitals are Kohn–Sham ones at the supercell's one k-point, which misses the band edges, and count from that functional's own valence-band top with no correction for the cell's charge, so they aren't transition levels. The nearest atoms needn't all be bonded.", "host_band_edges_on_r²SCAN's_structure_with_the_mean_potentials_aligned": {"r²SCAN": {"valence_band_top_eV": 0.0, "conduction_band_bottom_eV": 8.57}, "HSE06": {"valence_band_top_eV": -0.89, "conduction_band_bottom_eV": 8.67}}, "host_static_permittivity_in_r²SCAN_principal_values": [6.7, 6.7, 7.5], "r²SCAN": {"moments_and_shares": "within VASP's atomic spheres", "by_charge": {"+4": {"nearest_atoms_Å": {"O": [1.75, 1.75, 1.77, 1.89, 2.08]}, "largest_move_of_a_host_atom_Å": 3.2, "the_cell's_moment_μB": 2, "moment_on_the_guest_μB": 1.83, "highest_filled_orbital": {"eV": 0.31, "percent_on_the_guest": 64}, "lowest_empty_orbital": {"eV": 2.6, "percent_on_the_guest": 71}}, "+3": {"nearest_atoms_Å": {"O": [1.88, 1.88, 1.88, 2.0, 2.0, 2.0], "Be": [2.31, 2.31, 2.32]}, "largest_move_of_a_host_atom_Å": 0.89, "the_cell's_moment_μB": 3, "moment_on_the_guest_μB": 2.53, "highest_filled_orbital": {"eV": 1.06, "percent_on_the_guest": 69}, "lowest_empty_orbital": {"eV": 4.65, "percent_on_the_guest": 86}}, "+2": {"nearest_atoms_Å": {"O": [1.9, 1.95, 1.98, 1.98, 2.02, 2.05], "Be": [2.04, 2.14, 2.25, 2.29]}, "largest_move_of_a_host_atom_Å": 0.9, "the_cell's_moment_μB": 2, "moment_on_the_guest_μB": 1.66, "highest_filled_orbital": {"eV": 4.17, "percent_on_the_guest": 82}, "lowest_empty_orbital": {"eV": 5.33, "percent_on_the_guest": 83}}, "+1": {"nearest_atoms_Å": {"O": [1.93, 1.97, 1.98, 2.07], "Be": [2.12]}, "largest_move_of_a_host_atom_Å": 2.01, "the_cell's_moment_μB": 5, "moment_on_the_guest_μB": 3.6, "highest_filled_orbital": {"eV": 4.78, "percent_on_the_guest": 86}, "lowest_empty_orbital": {"eV": 6.5, "percent_on_the_guest": 44}}, "0": {"nearest_atoms_Å": {"O": [1.93, 1.93, 2.0, 2.18], "Be": [2.06]}, "largest_move_of_a_host_atom_Å": 2.02, "the_cell's_moment_μB": 4, "moment_on_the_guest_μB": 3.27, "highest_filled_orbital": {"eV": 5.27, "percent_on_the_guest": 86}, "lowest_empty_orbital": {"eV": 7.96, "percent_on_the_guest": 45}}, "-1": {"nearest_atoms_Å": {"O": [1.89, 1.98, 2.04, 2.11], "Be": [1.99, 2.31]}, "largest_move_of_a_host_atom_Å": 2.15, "the_cell's_moment_μB": 3, "moment_on_the_guest_μB": 2.6, "highest_filled_orbital": {"eV": 5.99, "percent_on_the_guest": 48}, "lowest_empty_orbital": {"eV": 7.96, "percent_on_the_guest": 71}}, "-2": {"nearest_atoms_Å": {"O": [1.87, 2.05, 2.04, 2.05], "Be": [1.99, 2.0, 2.29, 2.32]}, "largest_move_of_a_host_atom_Å": 2.13, "the_cell's_moment_μB": 2, "moment_on_the_guest_μB": 1.98, "highest_filled_orbital": {"eV": 5.51, "percent_on_the_guest": 51}, "lowest_empty_orbital": {"eV": 7.67, "percent_on_the_guest": 80}}, "-3": {"nearest_atoms_Å": {"Be": [1.79], "O": [1.92, 1.94, 2.02]}, "largest_move_of_a_host_atom_Å": 1.52, "the_cell's_moment_μB": 3, "moment_on_the_guest_μB": 2.64, "highest_filled_orbital": {"eV": 5.66, "percent_on_the_guest": 70}, "lowest_empty_orbital": {"eV": 7.91, "percent_on_the_guest": 38}}, "-4": {"nearest_atoms_Å": {"Be": [2.02, 2.05, 2.17, 2.25, 2.35, 2.39, 2.52], "O": [2.02, 2.03, 2.08, 2.44]}, "largest_move_of_a_host_atom_Å": 2.13, "the_cell's_moment_μB": 2, "moment_on_the_guest_μB": 1.58, "highest_filled_orbital": {"eV": 6.39, "percent_on_the_guest": 71}, "lowest_empty_orbital": {"eV": 8.11, "percent_on_the_guest": 52}}}}, "HSE06": {"moments_and_shares": "Hirshfeld's and Voronoi's, in our DFT code", "by_charge": {"+4": {"nearest_atoms_Å": {"O": [1.74, 1.74, 1.77, 1.89, 2.07]}, "largest_move_of_a_host_atom_Å": 3.2, "the_cell's_moment_μB": 2, "moment_on_the_guest_μB": 1.85, "highest_filled_orbital": {"eV": -0.21, "percent_on_the_guest": 16}, "lowest_empty_orbital": {"eV": 4.02, "percent_on_the_guest": 65}}, "+3": {"nearest_atoms_Å": {"O": [1.88, 1.88, 1.88, 2.0, 2.0, 2.0], "Be": [2.31, 2.32, 2.32]}, "largest_move_of_a_host_atom_Å": 0.91, "the_cell's_moment_μB": 3, "moment_on_the_guest_μB": 2.58, "highest_filled_orbital": {"eV": 0.42, "percent_on_the_guest": 49}, "lowest_empty_orbital": {"eV": 6.16, "percent_on_the_guest": 72}}, "+2": {"nearest_atoms_Å": {"O": [1.91, 1.95, 1.98, 1.98, 2.02, 2.04], "Be": [2.04, 2.16, 2.25, 2.29, 2.38]}, "largest_move_of_a_host_atom_Å": 0.91, "the_cell's_moment_μB": 2, "moment_on_the_guest_μB": 1.69, "highest_filled_orbital": {"eV": 3.76, "percent_on_the_guest": 72}, "lowest_empty_orbital": {"eV": 7.07, "percent_on_the_guest": 67}}, "+1": {"nearest_atoms_Å": {"O": [1.94, 1.98, 1.98, 2.08], "Be": [2.13]}, "largest_move_of_a_host_atom_Å": 2.02, "the_cell's_moment_μB": 5, "moment_on_the_guest_μB": 3.9, "highest_filled_orbital": {"eV": 4.42, "percent_on_the_guest": 74}, "lowest_empty_orbital": {"eV": 7.69, "percent_on_the_guest": 27}}, "0": {"nearest_atoms_Å": {"O": [1.93, 1.94, 2.0, 2.18], "Be": [2.06]}, "largest_move_of_a_host_atom_Å": 2.02, "the_cell's_moment_μB": 4, "moment_on_the_guest_μB": 3.48, "highest_filled_orbital": {"eV": 4.95, "percent_on_the_guest": 20}, "lowest_empty_orbital": {"eV": 9.1, "percent_on_the_guest": 34}}, "-2": {"nearest_atoms_Å": {"O": [1.88, 2.03, 2.04, 2.04], "Be": [1.99, 2.0, 2.27, 2.31, 2.34]}, "largest_move_of_a_host_atom_Å": 2.14, "the_cell's_moment_μB": 2, "moment_on_the_guest_μB": 2.05, "highest_filled_orbital": {"eV": 5.73, "percent_on_the_guest": 43}, "lowest_empty_orbital": {"eV": 9.17, "percent_on_the_guest": 60}}, "-3": {"nearest_atoms_Å": {"Be": [1.79], "O": [1.91, 1.95, 2.03]}, "largest_move_of_a_host_atom_Å": 1.53, "the_cell's_moment_μB": 3, "moment_on_the_guest_μB": 2.91, "highest_filled_orbital": {"eV": 5.63, "percent_on_the_guest": 27}, "lowest_empty_orbital": {"eV": 8.93, "percent_on_the_guest": 22}}, "-4": {"nearest_atoms_Å": {"Be": [2.01, 2.05, 2.16, 2.24, 2.33, 2.38], "O": [2.02, 2.04, 2.08, 2.42]}, "largest_move_of_a_host_atom_Å": 2.14, "the_cell's_moment_μB": 2, "moment_on_the_guest_μB": 1.83, "highest_filled_orbital": {"eV": 6.57, "percent_on_the_guest": 59}, "lowest_empty_orbital": {"eV": 9.34, "percent_on_the_guest": 25}}}}, "DD-RSH-CAM": {"moments_and_shares": "Hirshfeld's and Voronoi's, in our DFT code", "by_charge": {"+4": {"nearest_atoms_Å": {"O": [1.74, 1.74, 1.76, 1.87, 2.05]}, "largest_move_of_a_host_atom_Å": 3.17, "the_cell's_moment_μB": 2, "moment_on_the_guest_μB": 1.93, "highest_filled_orbital": {"eV": -0.32, "percent_on_the_guest": 1}, "lowest_empty_orbital": {"eV": 6.52, "percent_on_the_guest": 66}}, "+3": {"nearest_atoms_Å": {"O": [1.88, 1.88, 1.88, 1.99, 1.99, 1.99], "Be": [2.33, 2.33, 2.33]}, "largest_move_of_a_host_atom_Å": 0.93, "the_cell's_moment_μB": 3, "moment_on_the_guest_μB": 2.66, "highest_filled_orbital": {"eV": -0.19, "percent_on_the_guest": 14}, "lowest_empty_orbital": {"eV": 9.46, "percent_on_the_guest": 67}}, "+2": {"nearest_atoms_Å": {"O": [1.9, 1.92, 2.04, 2.06, 2.11, 2.12], "Be": [2.15, 2.25, 2.26, 2.28]}, "largest_move_of_a_host_atom_Å": 0.99, "the_cell's_moment_μB": 4, "moment_on_the_guest_μB": 3.42, "highest_filled_orbital": {"eV": 3.07, "percent_on_the_guest": 66}, "lowest_empty_orbital": {"eV": 10.91, "percent_on_the_guest": 65}}, "+1": {"nearest_atoms_Å": {"O": [1.94, 1.98, 1.98, 2.1], "Be": [2.13]}, "largest_move_of_a_host_atom_Å": 2.03, "the_cell's_moment_μB": 5, "moment_on_the_guest_μB": 3.97, "highest_filled_orbital": {"eV": 4.37, "percent_on_the_guest": 45}, "lowest_empty_orbital": {"eV": 10.34, "percent_on_the_guest": 20}}, "0": {"nearest_atoms_Å": {"O": [1.94, 1.95, 1.98, 2.16], "Be": [2.09]}, "largest_move_of_a_host_atom_Å": 2.05, "the_cell's_moment_μB": 4, "moment_on_the_guest_μB": 3.6, "highest_filled_orbital": {"eV": 5.54, "percent_on_the_guest": 15}, "lowest_empty_orbital": {"eV": 11.44, "percent_on_the_guest": 31}}, "-1": {"nearest_atoms_Å": {"O": [1.91, 1.95, 2.05, 2.11], "Be": [2.11, 2.36]}, "largest_move_of_a_host_atom_Å": 2.36, "the_cell's_moment_μB": 3, "moment_on_the_guest_μB": 3.44, "highest_filled_orbital": {"eV": 6.95, "percent_on_the_guest": 8}, "lowest_empty_orbital": {"eV": 11.6, "percent_on_the_guest": 6}}, "-3": {"nearest_atoms_Å": {"Be": [1.83, 2.27], "O": [1.91, 1.95, 2.04]}, "largest_move_of_a_host_atom_Å": 1.56, "the_cell's_moment_μB": 3, "moment_on_the_guest_μB": 3.31, "highest_filled_orbital": {"eV": 6.35, "percent_on_the_guest": 16}, "lowest_empty_orbital": {"eV": 11.0, "percent_on_the_guest": 16}}, "-4": {"nearest_atoms_Å": {"O": [1.97, 1.97, 2.11, 2.38], "Be": [2.2, 2.2, 2.27, 2.28, 2.43]}, "largest_move_of_a_host_atom_Å": 2.18, "the_cell's_moment_μB": 4, "moment_on_the_guest_μB": 3.44, "highest_filled_orbital": {"eV": 7.57, "percent_on_the_guest": 8}, "lowest_empty_orbital": {"eV": 11.83, "percent_on_the_guest": 21}}}}}, "structure": {"host": {"relaxed_in": "r²SCAN", "relaxed_by": "our DFT code", "cell": {"a": 2.691, "c": 4.371}, "sites": [["Be", "2b", "1/3", "2/3", 0], ["O", "2b", "1/3", "2/3", 0.3777]], "starting_structure": "a measured one from the Crystallography Open Database"}, "defect_in_r²SCAN": {"supercell_vectors_Å": [[6.727, 6.991, 0.0], [-2.691, 9.321, 0.0], [4.036, 2.33, 8.741]], "the_16_nearest_atoms_from_the_guest_by_charge_Å": {"+4": [["O", -1.51, -0.86, -0.27], ["O", -0.01, 1.73, -0.27], ["O", 1.53, -0.88, -0.11], ["O", 0.0, 0.0, 1.89], ["O", -0.04, 0.02, -2.08], ["Be", -0.01, 1.65, -1.98], ["Be", -1.45, -0.81, -1.98], ["Be", -1.39, -2.43, 0.34], ["Be", -2.8, 0.03, 0.34], ["Be", 1.41, 2.43, 0.34], ["Be", -1.43, 2.42, 0.34], ["Be", 1.33, -2.48, 0.43], ["Be", 2.81, 0.07, 0.42], ["Be", -1.37, -0.78, 2.48], ["Be", -0.01, 1.59, 2.49], ["Be", 1.36, -0.8, 2.51]], "+3": [["O", 0.01, 1.5, 1.13], ["O", -1.3, -0.75, 1.13], ["O", 1.3, -0.75, 1.13], ["O", 1.33, 0.76, -1.28], ["O", -1.31, 0.77, -1.29], ["O", 0.01, -1.53, -1.29], ["Be", -1.47, -0.85, -1.56], ["Be", 0.01, 1.71, -1.56], ["Be", 1.48, -0.86, -1.56], ["Be", -1.43, 0.83, 1.67], ["Be", 0.0, -1.65, 1.67], ["Be", 1.43, 0.82, 1.68], ["Be", -2.71, 1.58, -0.65], ["Be", 2.73, 1.56, -0.64], ["Be", 0.0, -3.15, -0.65], ["O", -2.68, 1.56, 0.98]], "+2": [["O", -0.1, -1.45, 1.24], ["O", 1.25, 0.84, 1.23], ["O", 1.31, -0.7, -1.31], ["O", -1.47, 0.86, 1.02], ["O", -0.1, 1.61, -1.22], ["Be", -1.66, 0.93, -0.72], ["O", -1.49, -0.67, -1.24], ["Be", -0.12, -1.58, -1.43], ["Be", 1.38, 0.94, -1.51], ["Be", 1.33, -0.72, 1.72], ["Be", -0.07, 1.71, 1.66], ["Be", -1.52, -0.75, 1.69], ["Be", 2.62, -1.48, -0.62], ["O", 2.59, -1.47, 1.03], ["Be", -2.83, -1.49, -0.61], ["Be", -0.09, 3.21, -0.61]], "+1": [["O", 1.6, 0.93, -0.54], ["O", -0.01, -1.89, -0.55], ["O", -1.65, 0.95, -0.54], ["O", -0.13, -0.06, 2.07], ["Be", -1.38, -0.78, 1.41], ["O", -0.04, -0.01, -2.59], ["Be", 1.37, 0.8, -2.11], ["Be", -1.43, 0.81, -2.12], ["Be", -0.03, -1.63, -2.13], ["Be", 2.71, 0.0, 0.1], ["Be", 1.36, 2.35, 0.1], ["Be", 1.33, -2.41, 0.09], ["Be", -1.42, 2.38, 0.1], ["Be", -1.38, -2.43, -0.05], ["Be", 1.33, 0.77, 2.36], ["Be", -2.81, 0.05, -0.04]], "0": [["O", 0.24, -1.84, -0.54], ["O", -1.48, 1.13, -0.51], ["O", 1.7, 0.97, -0.41], ["Be", -1.22, -0.71, 1.5], ["O", 0.05, 0.04, 2.18], ["Be", -1.21, -2.14, 0.03], ["Be", -2.49, 0.05, 0.05], ["O", 0.13, 0.08, -2.54], ["Be", -1.27, 0.91, -2.06], ["Be", 0.16, -1.54, -2.08], ["Be", 1.52, 0.87, -1.99], ["Be", 1.52, -2.33, 0.18], ["Be", -1.27, 2.5, 0.19], ["Be", 1.5, 2.41, 0.19], ["Be", 2.85, 0.09, 0.2], ["Be", 1.47, 0.85, 2.43]], "-1": [["O", 0.07, -1.56, -1.06], ["O", -0.09, 0.48, 1.92], ["Be", -1.39, -0.69, 1.24], ["O", 1.5, 1.19, -0.69], ["O", -1.51, 1.26, -0.74], ["Be", -1.29, -1.88, -0.35], ["Be", 1.29, -1.99, -0.08], ["Be", 0.24, -1.27, 2.03], ["Be", -2.59, 0.27, -0.19], ["Be", 2.68, 0.32, -0.09], ["Be", 1.34, 1.14, 2.16], ["Be", 0.01, -1.28, -2.52], ["O", -0.02, 0.34, -2.85], ["Be", 1.35, 1.11, -2.28], ["Be", -1.38, 1.13, -2.29], ["Be", -1.4, 1.25, 2.26]], "-2": [["O", 0.02, -1.6, -0.97], ["Be", 0.79, -0.93, 1.58], ["Be", -1.12, -0.73, 1.49], ["O", -1.46, 1.28, -0.64], ["O", 1.5, 1.24, -0.63], ["O", -0.02, 0.5, 1.99], ["Be", 2.28, 0.09, 0.14], ["Be", -1.31, -1.91, -0.1], ["Be", 1.34, -1.92, -0.07], ["Be", -2.44, 0.22, 0.01], ["Be", 0.02, -1.29, -2.42], ["O", 0.01, 0.34, -2.75], ["Be", -1.35, 1.14, -2.19], ["Be", 1.39, 1.13, -2.19], ["Be", 1.38, 1.18, 2.3], ["Be", -1.36, 1.25, 2.35]], "-3": [["Be", 0.1, -1.71, -0.53], ["O", -1.63, 0.72, -0.69], ["O", 1.67, 0.69, -0.72], ["O", -0.01, -0.27, 2.01], ["Be", 2.19, -0.61, 0.0], ["Be", 0.02, -1.8, 1.49], ["Be", -1.37, 2.12, -0.06], ["Be", 1.47, 2.07, -0.06], ["Be", 1.36, 0.46, 2.21], ["Be", -1.31, 0.49, -2.24], ["Be", -1.35, 0.49, 2.23], ["Be", -2.68, -0.26, -0.06], ["Be", 1.42, 0.51, -2.27], ["O", 0.08, 2.76, -0.57], ["O", -1.32, 2.05, 1.6], ["O", 0.05, -0.23, -2.92]], "-4": [["Be", 0.82, -1.05, 1.51], ["O", 1.54, 1.07, -0.75], ["O", -1.53, 1.1, -0.76], ["Be", -1.02, -1.0, 1.47], ["O", -0.01, -1.78, -1.08], ["Be", 2.16, -0.09, 0.15], ["Be", -2.25, -0.05, 0.07], ["Be", 1.24, -1.99, -0.19], ["Be", -1.28, -2.0, -0.23], ["O", -0.15, -0.08, 2.43], ["Be", 1.25, 0.89, 2.0], ["Be", -1.38, 0.94, 2.21], ["Be", 1.36, 0.94, -2.26], ["Be", 1.35, 2.46, -0.07], ["Be", -1.36, 2.47, -0.05], ["O", -0.03, 0.16, -2.82]]}}}, "notes": {"on all the methods": ["Charges from +6 to −4 were calculated, in a supercell of 104 atoms whose images lie 9.7 Å apart. There, at one mean-value k-point, away from Γ, VASP relaxed 217 defect structures with PBEsol, and then, with r²SCAN, the best at each charge that the defect held. A relaxation stops, often at its first step in the second functional, once it is predicted to gain under 4 meV more in the first or 8 meV in the second (16 after its first step), and that gain is counted. One that runs out of steps may have up to 50 meV left. The size correction (after Kumagai and Oba) uses a static permittivity of 6.7 to 7.5 by axis. Of the structures in PBEsol, 108 began from random places, at charges of +4, +3, +2, +1, 0, −1, −2, −3 and −4. Where PBEsol left other forms near the best there, the lowest few were relaxed in r²SCAN too. Last, twelve in PBEsol began from the best structure of a nearby charge, which led to a lower state at a charge of +4, +3, −2 and −4. That stage, with its finds carried to nearby charges, lowered the first supercell's own state by 0.56 eV at +4, 0.20 eV at +3, 1.05 eV at −1, 1.07 eV at −2, 0.30 eV at −3 and 0.15 eV at −4. Since the first supercell's size can decide between close structures, three more of them, at charges of +4 and −4, were relaxed in r²SCAN in a larger one too. No clearly lower state came of that. After all that, four more structures were supplied, since other runs of ours suggested a lower state or a further stable charge. At +1, 0 and −1 there were three that we had reached by relaxations, at this charge or others, from a structure that a separate search of ours by DFT had found for the same defect in another supercell. At +4 there was one that we had reached by relaxations, at this charge or others, from a structure that our searches by DFT had found for another guest in this crystal. Each was relaxed in r²SCAN in the first supercell and, if it was sound there, in the larger one, which decides. That lowered r²SCAN's own state by 0.91 eV at +4, 0.31 eV at +1, 1.25 eV at 0 and 0.15 eV at −1. Each form that we had reached so was also tried in PBEsol at any nearby charge where it seemed promising, and only the best were supplied.", "But for what was supplied, only its likeliest places and some random ones were calculated, so a lower one may have been missed.", "A guest that takes a host atom's site, and leaves that atom between the others, can count as this defect too, but the search often misses such forms. The values aren't compared with those of the two as separate defects, which may cost less.", "Only the nearest neighbours are listed, so longer bonds may be left out.", "Every value leaves out spin–orbit coupling, which in r²SCAN hardly changes the host's gap.", "The host was relaxed with its symmetry kept. On a coarser k-mesh that both codes took, VASP's gap with the supercell's PAW files differs from our DFT code's in HSE06 by +0.000 eV (+0.0%), and in DD-RSH-CAM by −0.006 eV (−0.1%).", "DD-RSH-CAM's share of exact exchange comes from the electronic permittivity in r²SCAN, and wasn't made self-consistent. Fitted to the screening in the random-phase approximation on r²SCAN's bands, its inverse range is 1.55 Å⁻¹.", "The search can still miss a lower structure. In 91 settled defects of a random sample, twelve further random starting structures at each charge that they held lowered the least energy at some Fermi level by over 0.1 eV in 11, in r²SCAN's first supercell. The median of those falls was 0.4 eV (17% of the gap), and the largest 1.9 eV. Counting unstable charges too, 27 of 424 states fell by over 0.1 eV. This record's values include no such further random structures.", "At a charge of +3, −3 and −4, the search's last stage replaced its earlier state, for a gain of under 0.5 eV. That earlier state could still be the lower in a larger supercell or a hybrid.", "To scale any error here, 0.1 eV is 1% of this crystal's gap in HSE06. The tests and other runs of ours that the methods' notes cite mostly used earlier builds of the programs."], "on r²SCAN": ["Aligned by the mean electrostatic potential, HSE06's valence-band top lies 0.89 eV below r²SCAN's, and its conduction-band bottom 0.10 eV above r²SCAN's, whose gap is 8.57 eV with the supercell's settings. Unless it is said below, a deep level stays put while those edges move, so its depth changes by that edge's shift.", "With r²SCAN, VASP also relaxed the states that are stable or nearly so in a larger supercell, of 224 atoms whose images lie 12.5 Å apart, and corrected them likewise. That changed their energies by −0.23 eV at +4, −0.07 eV at +3, −0.03 eV at +2, −0.11 eV at +1, −0.20 eV at 0, −0.39 eV at −1, −0.49 eV at −2, −0.59 eV at −3 and −1.06 eV at −4. The results include those changes, while the structures and the relaxation that follows a capture are the first cell's. Any other charge takes the change of the nearest one that was repeated. Counting from the valence-band top, the first cell alone gave (+4/+3) at 1.00 eV; (+3/+2) at 4.01 eV; (+2/+1) at 4.96 eV; (+1/0) at 6.17 eV; (0/−2) at 8.28 eV; (−2/−3) at 9.23 eV. A still larger cell might move (+4/+3), (0/−1), (−2/−3) and (−3/−4) by up to as much again, either way.", "At a charge of +4, with two unpaired electrons and 94% of the atoms' spin on one Cr, it has 5 O at 1.75 to 2.08 Å, and one Be atom has moved 3.2 Å away from it. At a charge of +3, with three unpaired electrons and 92% of the atoms' spin on one Cr, it has 6 O at 1.88 to 2.00 Å, and 3 Be atoms have moved 0.9 Å away from it. At a charge of +2, with two unpaired electrons and 92% of the atoms' spin on one Cr, it has 6 O at 1.90 to 2.05 Å and 4 Be at 2.04 to 2.29 Å, and 2 Be atoms have moved 0.8 to 0.9 Å away from it. At a charge of +1, with five unpaired electrons and 87% of the atoms' spin on one Cr, it has 4 O at 1.93 to 2.07 Å and 1 Be at 2.12 Å, and one Be atom has moved 2.0 Å away from it. At a charge of 0, with four unpaired electrons and 91% of the atoms' spin on one Cr, it has 4 O at 1.93 to 2.18 Å and 1 Be at 2.06 Å, and one Be atom has moved 2.0 Å away from it.", "At a charge of +3 the defect can capture an electron from the conduction-band bottom, which frees 5.51 eV. The atoms then move, by 3.0 amu^½ Å in mass-weighted distance, and give 1.30 eV to phonons, so the emission peaks at 4.21 eV. Of that relaxation, 0.32 eV is the correction for the cell's size, mostly for the ions' polarisation beyond it. The motion and its forces are only those within the cell. By the forces that set off that motion, the phonons' mean energy is 101 meV, and so the Huang–Rhys factor is 13. That makes the band 0.85 eV wide at half its height in the cold, and 0.87 eV at 300 K. The two states' parabolas cross 3.4 eV up, which is the classical barrier to capture without light. Any error in HSE06's gap passes into these energies. Stiff modes rule the phonons' mean energy, so the Huang–Rhys factor is a lower bound. This isn't the light of a transition within Cr's own d or f shells, which wasn't calculated. In our tests of an earlier version of this method in GaN, emission peaks were 0.15 to 0.9 eV too low, or 4 to 26% of its gap.", "At a charge of +4 and +2 at least one starting structure didn't settle, or moved atoms too far out for this cell, and is left out. Where Cr has a partly filled d or f shell, its levels are less sure, since r²SCAN misplaces such a shell. The study stops at a charge of −4, though the defect may have room for more electrons. So a level may be missing, and the formation energy too high where the Fermi level is high.", "With the Fermi level at the valence-band top, the formation energy is −3.23 eV at a charge of +5. By these runs that charge is never stable, and in a larger cell the defect may not keep it.", "No formation energy is given at a charge of +6, where the spin that lay lowest in PBEsol had some of its charge in a band, so that the one that was kept may be an excited state.", "With the Fermi level less than 1.36 eV above the valence-band top its energy is below zero, so it would form until it had pushed the Fermi level back.", "The size correction reaches 5.2 eV in the first supercell, so the energy at a charge of +4, +3, +2, −3 and −4 is less sure. The charges −1 and −3 are stable by 0.06 eV at most, which is within this method's error, so they may not all be stable. Its structure at a charge of −1, −2, −3 and −4 isn't described here, and may differ by bonds that are broken or made. HSE06 often makes so wide a gap too narrow, by a few tenths of an eV or, in the widest, by over 2 eV, so levels may lie further from one edge or both than is given, and one just inside the true gap may be missed. The edges' error also passes into the formation energies of charged states, and of those with a shallow or localised carrier.", "The chemical potentials rest on energies at 0 K in r²SCAN, by our DFT code, of the elements, the host and any competing phases, each relaxed within its symmetry and searched for lower magnetic states in small cells. Those phases were picked from lists of known and predicted crystals by earlier calculations and learned potentials' estimates, so one may have been missed. Unmeasured cells that seem to be only the host with a little of the guest weren't counted.", "At a charge of +4, +1, 0, −1, −2, −3 and −4 it has in effect taken one Be's site in the first supercell, so the atom without a site is the host's."], "on HSE06": ["Our DFT code then relaxed the perfect cell and 23 of the defect's structures in HSE06, on the same lattice. The perfect cell's atoms hardly moved. The valence-band top and the gap of 9.56 eV are HSE06's by our DFT code for the crystal's own cell, whose atoms were relaxed likewise, but on a k-mesh and with its symmetry kept. That hardly changed the gap.", "At each structure's end our DFT code searched for a lower electronic state, with the net spin free. The atoms were held in that search, so it can miss a state that is lower only once they have moved. For the states that count it found none more than 0.03 eV lower.", "At a charge of +2 the defect was also relaxed from the structure and spin that it has in DD-RSH-CAM, which gave no clearly lower state that it holds tightly. At a charge of −4 the defect was also relaxed from the structure and spin that it has in DD-RSH-CAM, which gave no clearly lower state that it holds tightly. At a charge of 0 the defect was also relaxed from the structure and spin that it has in DD-RSH-CAM, which gave no clearly lower state that it holds tightly. Last, this hybrid relaxed the defect straight from each supplied structure. At +4, +1 and 0 that gave the state that counts, whose gain on relaxing is from there. At −1 that gave no clearly lower state that is counted.", "With r²SCAN, VASP also relaxed the states that are stable or nearly so in a larger supercell, of 224 atoms whose images lie 12.5 Å apart, and corrected them likewise. That changed their energies by −0.23 eV at +4, −0.07 eV at +3, −0.03 eV at +2, −0.11 eV at +1, −0.20 eV at 0, −0.39 eV at −1, −0.49 eV at −2, −0.59 eV at −3 and −1.06 eV at −4. HSE06 wasn't run in that cell, and its energies at those charges are given the same changes. A still larger cell might move a level by up to as much again, either way. Any other charge takes the change of the nearest one that was repeated. But the hybrid's state takes −0.25 eV at −1 instead, which is r²SCAN's change for another of its structures or spins.", "As the Fermi level rises through the gap, the defect's charge goes from +4 to +3, then +2, then +1, then 0, then −2, then −3, then −4. (+4/+3) lies 0.75 eV above the valence-band top and 8.81 eV below the conduction-band bottom. (+3/+2) lies 3.77 eV above the valence-band top and 5.80 eV below the conduction-band bottom. (+2/+1) lies 4.73 eV above the valence-band top and 4.84 eV below the conduction-band bottom. (+1/0) lies 5.95 eV above the valence-band top and 3.61 eV below the conduction-band bottom. (0/−2) lies 8.15 eV above the valence-band top and 1.41 eV below the conduction-band bottom. It takes more than one electron at once, but there the charge −1 lies 0.07 eV higher, so near that a negative U isn't shown. (−2/−3) lies 8.88 eV above the valence-band top and 0.69 eV below the conduction-band bottom. (−3/−4) lies 9.23 eV above the valence-band top and 0.34 eV below the conduction-band bottom.", "Counting from the valence-band top, the study from r²SCAN's energies, in the same gap, has (+4/+3) at 1.16 eV; (+3/+2) at 4.05 eV; (+2/+1) at 4.88 eV; (+1/0) at 6.07 eV; (0/−1) at 8.10 eV; (−1/−2) at 8.17 eV; (−2/−3) at 9.12 eV; (−3/−4) at 9.25 eV.", "At a charge of +4, with two unpaired electrons and 92% of the atoms' spin on one Cr, it has 5 O at 1.74 to 2.07 Å, and one Be atom has moved 3.2 Å away from it. At a charge of +3, with three unpaired electrons and 86% of the atoms' spin on one Cr, it has 6 O at 1.88 to 2.00 Å, and 3 Be atoms have moved 0.9 Å away from it. At a charge of +2, with two unpaired electrons and 85% of the atoms' spin on one Cr, it has 6 O at 1.91 to 2.04 Å and 4 Be at 2.04 to 2.29 Å, and 2 Be atoms have moved 0.8 to 0.9 Å away from it. At a charge of +1, with five unpaired electrons and 78% of the atoms' spin on one Cr, it has 4 O at 1.94 to 2.08 Å and 1 Be at 2.13 Å, and one Be atom has moved 2.0 Å away from it. At a charge of 0, with four unpaired electrons and 85% of the atoms' spin on one Cr, it has 4 O at 1.93 to 2.18 Å and 1 Be at 2.06 Å, and one Be atom has moved 2.0 Å away from it.", "The defect's own relaxation in HSE06 gained 0.12 eV at +6, 0.07 eV at +5, 0.02 eV at +4, 0.02 eV at +3, 0.02 eV at +2, 0.01 eV at +1, 0.01 eV at 0, 0.02 eV at −1, 0.03 eV at −2, 0.02 eV at −3 and 0.03 eV at −4.", "At a charge of +3 the defect can capture an electron from the conduction-band bottom, which frees 5.80 eV. The atoms then move, by 3.0 amu^½ Å in mass-weighted distance, and give 1.23 eV to phonons, so the emission peaks at 4.57 eV. Of that relaxation, 0.33 eV is the correction for the cell's size, mostly for the ions' polarisation beyond it. The motion and its forces are only those within the cell. By the forces that set off that motion, the phonons' mean energy is 102 meV. That makes the band 0.83 eV wide at half its height in the cold, and 0.85 eV at 300 K. The two states' parabolas cross 4.2 eV up, which is the classical barrier to capture without light. Any error in HSE06's gap passes into these energies. Stiff modes rule the phonons' mean energy, and far softer ones the atoms' motion, so that Huang–Rhys factor can't be trusted. This isn't the light of a transition within Cr's own d or f shells, which wasn't calculated. This hybrid's light, as it's calculated here, wasn't checked against measurement.", "At a charge of +4 and +2 at least one starting structure didn't settle, or moved atoms too far out for this cell, and is left out. Where Cr has a partly filled d or f shell, its levels are less sure, since its starting structures and spins come mostly from semilocal functionals, and a hybrid too can misplace such a shell. The study stops at a charge of −4, though the defect may have room for more electrons. So a level may be missing where the Fermi level is high.", "HSE06 often makes so wide a gap too narrow, by a few tenths of an eV or, in the widest, by over 2 eV, so levels may lie further from one edge or both than is given, and one just inside the true gap may be missed.", "At a charge of +4, +1, 0, −2, −3 and −4 it has in effect taken one Be's site in the first supercell, so the atom without a site is the host's."], "on DD-RSH-CAM": ["Our DFT code then relaxed the perfect cell and 21 of the defect's structures in DD-RSH-CAM, on the same lattice. The perfect cell's atoms hardly moved. The valence-band top and the gap of 11.66 eV are DD-RSH-CAM's by our DFT code for the crystal's own cell, whose atoms were relaxed likewise, but on a k-mesh and with its symmetry kept. That narrowed the gap by 0.01 eV. DD-RSH-CAM's share of exact exchange falls from 100% at short range to 34% at long range, which is the inverse of the crystal's electronic permittivity, and is half way between at 0.3 Å.", "At each structure's end our DFT code searched for a lower electronic state, with the net spin free. The atoms were held in that search, so it can miss a state that is lower only once they have moved. At a charge of +2 the state that counts is that search's, with four unpaired electrons, and lies 0.40 eV below the state with two unpaired electrons from which the search began, which is part of its gain on relaxing.", "At a charge of +2 the defect was also relaxed from the structure and spin that it has in HSE06, which gave no clearly lower state that it holds tightly. Last, this hybrid relaxed the defect straight from each supplied structure. At +4, +1, 0 and −1 that gave the state that counts, whose gain on relaxing is from there.", "With r²SCAN, VASP also relaxed the states that are stable or nearly so in a larger supercell, of 224 atoms whose images lie 12.5 Å apart, and corrected them likewise. That changed their energies by −0.23 eV at +4, −0.07 eV at +3, −0.03 eV at +2, −0.11 eV at +1, −0.20 eV at 0, −0.39 eV at −1, −0.49 eV at −2, −0.59 eV at −3 and −1.06 eV at −4. DD-RSH-CAM wasn't run in that cell, and its energies at those charges are given the same changes. A still larger cell might move a level by up to as much again, either way. Any other charge takes the change of the nearest one that was repeated.", "As the Fermi level rises through the gap, the defect's charge goes from +4 to +3, then +2, then +1, then 0, then −1, then −3, then −4. (+4/+3) lies 1.26 eV above the valence-band top and 10.41 eV below the conduction-band bottom. (+3/+2) lies 5.14 eV above the valence-band top and 6.52 eV below the conduction-band bottom. (+2/+1) lies 6.37 eV above the valence-band top and 5.29 eV below the conduction-band bottom. (+1/0) lies 7.59 eV above the valence-band top and 4.08 eV below the conduction-band bottom. (0/−1) lies 9.63 eV above the valence-band top and 2.03 eV below the conduction-band bottom. (−1/−3) lies 10.18 eV above the valence-band top and 1.48 eV below the conduction-band bottom. It takes more than one electron at once, but there the charge −2 lies 0.10 eV higher, so near that a negative U isn't shown. (−3/−4) lies 10.45 eV above the valence-band top and 1.21 eV below the conduction-band bottom.", "Counting from the valence-band top, the study from r²SCAN's energies, in HSE06's gap of 9.6 eV, has (+4/+3) at 1.16 eV; (+3/+2) at 4.05 eV; (+2/+1) at 4.88 eV; (+1/0) at 6.07 eV; (0/−1) at 8.10 eV; (−1/−2) at 8.17 eV; (−2/−3) at 9.12 eV; (−3/−4) at 9.25 eV. That puts (+4/+3) 8.40 eV, (+3/+2) 5.51 eV, (+2/+1) 4.69 eV, (+1/0) 3.49 eV, (0/−1) 1.47 eV, (−1/−2) 1.39 eV, (−2/−3) 0.44 eV and (−3/−4) 0.32 eV below HSE06's conduction-band bottom.", "At a charge of +4, with two unpaired electrons and 94% of the atoms' spin on one Cr, it has 5 O at 1.74 to 2.05 Å, and one Be atom has moved 3.2 Å away from it. At a charge of +3, with three unpaired electrons and 89% of the atoms' spin on one Cr, it has 6 O at 1.88 to 1.99 Å, and 3 Be atoms have moved 0.9 Å away from it. At a charge of +2, with four unpaired electrons and 86% of the atoms' spin on one Cr, it has 6 O at 1.90 to 2.12 Å and 4 Be at 2.15 to 2.28 Å, and 2 Be atoms have moved 1.0 Å away from it. At a charge of +1, with five unpaired electrons and 79% of the atoms' spin on one Cr, it has 4 O at 1.94 to 2.10 Å and 1 Be at 2.13 Å, and one Be atom has moved 2.0 Å away from it. At a charge of 0, with four unpaired electrons and 87% of the atoms' spin on one Cr, it has 4 O at 1.94 to 2.16 Å and 1 Be at 2.09 Å, and one Be atom has moved 2.0 Å away from it.", "The defect's own relaxation in DD-RSH-CAM gained 1.88 eV at +6, 0.71 eV at +5, 0.07 eV at +4, 0.06 eV at +3, 0.48 eV at +2, 0.02 eV at +1, 0.08 eV at 0, 0.53 eV at −1, 0.13 eV at −2, 0.08 eV at −3 and 0.20 eV at −4.", "At a charge of +1 the defect can capture a hole from the valence-band top, which frees 6.37 eV. The atoms then rearrange, by 14.8 amu^½ Å in mass-weighted distance, and give 1.69 eV to phonons, so the emission peaks at 4.68 eV. Of that relaxation, 0.51 eV is the correction for the cell's size, mostly for the ions' polarisation beyond it. The motion and its forces are only those within the cell. An atom moves by 1.5 Å or more, even to the nearest copy of the final structure. Any error in DD-RSH-CAM's gap passes into these energies. So this capture's relaxation may include a step from one well to another, which one pair of parabolas doesn't describe, and no phonon energy, Huang–Rhys factor, barrier or width is given. The two charges' structures weren't found in matching places and orientations, and copies that are alike in the crystal can differ in energy in this supercell at its one k-point. So the final state was relaxed again from its copy nearest the initial structure, and ended 0.06 eV higher. The relaxation above is to the state as first found, and is unsure by at least that difference, which is 4% of it. This isn't the light of a transition within Cr's own d or f shells, which wasn't calculated. This hybrid's light, as it's calculated here, wasn't checked against measurement. The guest has a host atom's site at a charge of +1 but not at +2, so the zero-phonon line and any relaxation energy include that rearrangement, which a capture may not bring about.", "At a charge of +4 and +2 at least one starting structure didn't settle, or moved atoms too far out for this cell, and is left out. Where Cr has a partly filled d or f shell, its levels are less sure, since its starting structures and spins come mostly from semilocal functionals, and a hybrid too can misplace such a shell. The study stops at a charge of −4, though the defect may have room for more electrons. So a level may be missing where the Fermi level is high.", "In our tests on oxides of Zn, Cd or main-group metals, DD-RSH-CAM's gap was usually wider than the measured one, in nine of them by 0.7 eV on average. So this gap may be too wide, and levels may lie nearer one edge or both than is given.", "At a charge of +4, +1, 0, −1, −3 and −4 it has in effect taken one Be's site in the first supercell, so the atom without a site is the host's."]}, "run_times": ["HSE06 single point, with a search for lower states, in our DFT code (104 atoms): 123 s on 8 vCPUs (AMD EPYC).", "HSE06 relaxation, with a search for lower states, in our DFT code, 20 runs (104 to 105 atoms): 61 to 2,086 s each on 8 vCPUs (AMD EPYC, Intel Xeon).", "HSE06 band edges of the host in our DFT code, 2 runs (4 atoms): 5 to 6 s each on 16 vCPUs (AMD EPYC).", "HSE06 relaxation of the host's own cell in our DFT code (4 atoms): 7 s on 8 vCPUs (AMD EPYC).", "DD-RSH-CAM single point, with a search for lower states, in our DFT code (104 atoms): 230 s on 8 vCPUs (AMD EPYC).", "DD-RSH-CAM relaxation, with a search for lower states, in our DFT code, 18 runs (104 to 105 atoms): 119 to 5,178 s each on 8 vCPUs (AMD EPYC, Intel Xeon).", "DD-RSH-CAM band edges of the host in our DFT code (4 atoms): 6 s on 16 vCPUs (AMD EPYC).", "DD-RSH-CAM relaxation of the host's own cell in our DFT code (4 atoms): 14 s on 8 vCPUs (AMD EPYC).", "DD-RSH-CAM band edges of the host in our DFT code (4 atoms): 28 s on 8 vCPUs (Intel Xeon).", "HSE06 relaxation, with a search for lower states, in our DFT code, 5 runs (105 atoms): 18 to 29 s each on one H100.", "HSE06 single point, with a search for lower states, in our DFT code (105 atoms): 58 s on one H100.", "DD-RSH-CAM relaxation, with a search for lower states, in our DFT code, 5 runs (105 atoms): 35 to 74 s each on one H100.", "DD-RSH-CAM single point, with a search for lower states, in our DFT code (105 atoms): 51 s on one H100.", "HSE06 single point of a reference in our DFT code (2 atoms): 29 s on 8 vCPUs (AMD EPYC).", "r²SCAN single point, with a search for lower states, in our DFT code, 10 runs (104 to 105 atoms): 68 to 192 s each on 8 vCPUs (AMD EPYC, Intel Xeon).", "r²SCAN single point of a reference in our DFT code (2 atoms): 8 s on 8 vCPUs (AMD EPYC)."]}